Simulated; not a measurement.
{"formula": "C8H8O14P2Sn4", "space_group": "P2_1/c", "property": "effective masses", "method": {"name": "r²SCAN+rVV10 without spin–orbit coupling or phonons, as the bare bands' conductivity masses, averaged over each edge's carriers at 300 K", "program": "The DFT code and BoltzTraP2 26.3.1"}, "notes": ["A carrier's mass is the harmonic mean over directions.", "The distance to the next band is the least at one k-point, among the states within 0.1 eV of the edge.", "A density-of-states mass gives the effective density of states at 300 K, and can lie under the conductivity mass where a band isn't parabolic.", "Values are capped at 50 mₑ. A heavier mass is only rough, and the interpolation's noise can make it far too light.", "Coordinates of k are in the reciprocal axes of the conventional cell.", "The remaining notes are on the crystal's structure and ground state.", "The gap in r²SCAN+rVV10 is typically 20 to 30% too narrow, by our tests."], "caution": "Some of these results are doubtful; see the notes after them.", "values": {"electron_mass_mₑ": 38, "electron_masses_by_direction_mₑ": {"at 25° from a": 17, "at 3° from [101]": "over 50", "along b": "over 50"}, "electron_density_of_states_mass_mₑ": 14, "effective_density_of_conduction_states_at_300_K_per_cm3": 1.3e+21, "conduction_bottom_at": "zone-boundary point k = (0.5, 0.5, −0.5)", "distance_to_the_next_conduction_band_eV": 0.0, "hole_mass_mₑ": 2.6, "hole_masses_by_direction_mₑ": {"at 4° from the normal to the ab plane": 1.2, "at 4° from a": 6.6, "along b": 8.5}, "hole_density_of_states_mass_mₑ": 5.3, "effective_density_of_valence_states_at_300_K_per_cm3": 3.1e+20, "valence_top_at": "near k = (0.2, 0, 0.19)", "distance_to_the_next_valence_band_eV": 0.0}, "structure": {"cell": {"a": 4.753, "b": 22.906, "c": 8.036, "beta": 93.35}, "sites": [["Sn", "4e", 0.0107, 0.0879, 0.3557], ["Sn", "4e", 0.1652, 0.5887, 0.6833], ["H", "4e", 0.177, 0.2273, 0.021], ["H", "4e", 0.2233, 0.2304, 0.2393], ["H", "4e", 0.3098, 0.7345, 0.9921], ["H", "4e", 0.314, 0.7205, 0.7777], ["C", "4e", 0.3354, 0.2259, 0.1252], ["C", "4e", 0.4153, 0.5044, 0.4167], ["C", "4e", 0.4203, 0.1672, 0.5612], ["C", "4e", 0.4494, 0.7253, 0.8912], ["P", "4e", 0.4899, 0.1545, 0.1224], ["O", "4e", 0.1873, 0.1685, 0.4762], ["O", "4e", 0.2085, 0.5382, 0.4181], ["O", "4e", 0.264, 0.1082, 0.1519], ["O", "4e", 0.268, 0.653, 0.2436], ["O", "4e", 0.4099, 0.6478, 0.5554], ["O", "4e", 0.4522, 0.62, 0.9039], ["O", "4e", 0.4915, 0.0231, 0.7918]], "relaxed_in": "r²SCAN+rVV10", "starting_structure": "a measured one from the Crystallography Open Database"}, "ground_state": {"method": "r²SCAN+rVV10", "program": "dft", "energy_above_hull_meV_per_atom": 174, "magnetic_order": "none"}, "notes_on_the_results": {"notes": ["Electrons, whose edge lies at the zone-boundary point k = (0.5, 0.5, −0.5): 16.9 mₑ at 25° from a, 52 at 3° from [101] and 670 along b, with a harmonic mean of 37.6. Their density-of-states mass, with all bands and valleys, is 14.0 mₑ. Two bands meet at the edge, to within 5 meV.", "HSE06 puts the conduction bottom at zone-boundary point k = (0.5, 0, −0.5), so the electrons' masses may differ from these."], "on_the_method": {"known_error": "We have no test on bands as narrow as its electrons', whose masses depend strongly on the functional, and whose real carriers often hop as small polarons, while in our tests the holes' masses of nine semiconductors were 13% off HSE06's."}}, "run_times": {"this_property": ["r²SCAN+rVV10 single point with band energies, 7 runs (72 atoms, 15 k-points): from 13 s (bands at 1 k-point) to 3.0 min (bands at 320 k-points) on 16 vCPUs (AMD EPYC), summing to 10 min.", "BoltzTraP2, band interpolation and Boltzmann transport (72 atoms, 6 bands, 497 irreducible k-points): 9 s on 4 vCPUs (AMD EPYC).", "Together these used 2.7 vCPU-hours."]}}